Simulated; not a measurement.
{"formula": "Ca4Mn3SbO12", "space_group": "P-1", "property": "Mössbauer parameters", "of": {"nucleus": "121Sb"}, "method": {"name": "r²SCAN", "program": "dft", "known_error": "In our tests its isomer shifts missed 16 measured ones by 0.5 mm/s on average, and its quadrupole couplings missed 83 measured ones of various elements, three of them Sb's, by 10% in the median."}, "notes": ["The parameters are for atoms at rest. Velocities are for the γ ray of 37.13 keV. They are calculated without the U, on the structure and in the magnetic order that r²SCAN+U gave. The coupling is eQVzz, for the ground level's tabulated quadrupole moment Q of −543 mb (Stone, IAEA, INDC(NDS)-0833, 2021).", "The hyperfine field rests on the calculated magnetic order, leaves out its orbital and dipolar parts, and isn't given as a value. At Sb in Pd₂MnSb it was 15% too large (Phys. Rev. C 13, OSTI 7362589).", "The isomer shift is against InSb, from the density at the nucleus by a straight line that is fitted to the measured shifts of 16 sites. In our tests that line put InSb itself at +0.47 mm/s, and not at zero. How well it ranks similar crystals hasn't been tested.", "Spin–orbit coupling is left out, which can move the gradients at and beside Sb. In our tests it moved some heavy elements' by next to nothing, and Bi's in Bi₂Se₃ by over half.", "The gradients are those of the magnetic state, whose order, uneven filling of the orbitals or slight distortion can give a site a gradient or an asymmetry that the structure's symmetry forbids.", "Where the asymmetry is near 1, the signs and Vzz's axis say little.", "The remaining notes are on the crystal's structure and ground state.", "r²SCAN+U can choose the wrong magnetic order, or give one to a crystal that really has none."], "caution": "The crystal's structure or ground state is in some doubt; see the notes after the results.", "structure": {"cell": {"a": 5.336, "b": 5.403, "c": 7.62, "alpha": 90.07, "beta": 90.09, "gamma": 89.98}, "sites": [["Ca", "2i", 0.01, 0.5465, 0.7664], ["Ca", "2i", 0.4936, 0.0375, 0.7674], ["Mn", "1a", 0, 0, 0], ["Mn", "1b", 0, 0, 0.5], ["Mn", "1e", 0.5, 0.5, 0], ["Sb", "1h", 0.5, 0.5, 0.5], ["O", "2i", 0.0746, 0.0186, 0.2524], ["O", "2i", 0.1988, 0.2949, 0.5439], ["O", "2i", 0.216, 0.286, 0.964], ["O", "2i", 0.287, 0.7836, 0.9639], ["O", "2i", 0.2958, 0.7991, 0.5446], ["O", "2i", 0.4209, 0.5191, 0.2482]], "relaxed_in": "r²SCAN+U (U = 1.7 eV on Mn)", "starting_structure": "a calculated one from the Materials Project"}, "values": {"sites": {"Sb": {"isomer_shift_mm_per_s": 8.16, "quadrupole_coupling_mm_per_s": 0.42, "Vzz_1e21_V_per_m2": -0.97, "asymmetry": 0.83, "Vzz_axis": "at 40° to its shortest bond (to O)", "contact_hyperfine_field_T": null}}}, "ground_state": {"method": "r²SCAN+U", "program": "dft", "energy_above_hull_meV_per_atom": 18, "magnetic_order": "ferromagnetic"}, "notes_on_the_results": {"notes": ["At Sb the calculation gives a contact hyperfine field of +51.9 T, counted as positive along the crystal's net spin moment.", "By Löwdin's projections, Sb's valence shell holds 0.95 s and 1.80 p electrons, of which the p orbital along the axis of Vzz holds 0.60 electrons, and the two across it 0.60 each on average. These counts move charge from anions to cations, so they compare only between sites with like neighbours, and to about 0.03 electron. In our tests an imbalance of under 0.2 electron followed the gradient poorly. In a few test crystals an s electron was worth about −19 mm/s of shift, and a p electron +1.", "The remaining notes are on the crystal's structure and ground state.", "The electrons with a U may settle in several states, and this is the lowest that a search found in this cell.", "The ground state's Fermi level lies about 0.7 eV above a gap of about 0.7 eV, with 1 electron between them for every 20 atoms.", "The crystal comes out as a metal with its U, which suits insulators: a U favours moments, and an order of charges or orbitals that would open a gap can be missed."]}, "run_times": {"this_property": ["r²SCAN single point, 3 runs (20 atoms, spin-polarised): from 17 s (36 k-points) to 91 s (392 k-points) on 16 vCPUs (AMD EPYC), summing to 3.3 min.", "r²SCAN single point with electric field gradients, 2 runs (20 atoms, spin-polarised): 97 s (392 k-points) and 2.5 min (840 k-points) on 16 vCPUs (AMD EPYC).", "Together these used 2.0 vCPU-hours."]}}